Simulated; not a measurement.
{"formula": "Ga3AlP4", "space_group": "P-43m", "property": "Raman spectrum", "method": {"name": "harmonic modes at Γ, from force constants, Born charges and Raman tensors by perturbation theory in r²SCAN, with Placzek's formula for a powder's areas at 532 nm and 300 K, off resonance", "program": "The DFT code, with our own scripts for the modes, their symmetries and their areas", "known_error": "In our tests on 40 insulators, half of 110 measured Raman lines were met within 1.4%, and nine in ten within 7%; the line of largest area was the one that is measured strongest in 8 of 10 crystals (whose spectra we took from memory), and no efficiency was set against a measured one."}, "notes": ["Strongest means of largest area. Widths aren't calculated, and a narrow line may stand taller.", "The remaining notes are on the crystal's structure and ground state.", "The gap in r²SCAN is typically 20 to 30% too narrow, by our tests."], "caution": "Some of these results are doubtful; see the notes after them.", "values": {"lines_allowed_by_symmetry": 6, "strongest_line_cm-1": 353, "strongest_line_percent_of_area": 72, "strongest_line_efficiency_1e-9_per_cm_per_sr": 520, "total_efficiency_1e-9_per_cm_per_sr": 720, "lines": [{"frequency_cm-1": 129, "symmetry": "T2", "area_percent_of_strongest": 6, "kinetic_energy_and_motion": "Ga 50%, P 28%, Al 21%"}, {"frequency_cm-1": 281, "symmetry": "T2", "area_percent_of_strongest": "<1", "kinetic_energy_and_motion": "Ga 66%, P 18%, Al 16%"}, {"frequency_cm-1": 353, "symmetry": "T2", "area_percent_of_strongest": 100, "kinetic_energy_and_motion": "P 75%, Ga 25%; stretches Ga–P"}, {"frequency_cm-1": 362, "symmetry": "E", "area_percent_of_strongest": 1, "kinetic_energy_and_motion": "P 100%; stretches Ga–P"}, {"frequency_cm-1": 374, "symmetry": "A1", "area_percent_of_strongest": 18, "kinetic_energy_and_motion": "P 100%"}, {"frequency_cm-1": 434, "symmetry": "T2", "area_percent_of_strongest": 13, "kinetic_energy_and_motion": "Al 55%, P 45%; stretches Al–P"}], "optical_modes_by_where_symmetry_allows_them": {"Raman": "A1 + E", "Raman and infrared": "4T2", "neither Raman nor infrared": "2T1"}, "mean_electronic_permittivity": 8.84}, "structure": {"cell": {"a": 5.46}, "sites": [["Ga", "3c", 0, 0.5, 0.5], ["Al", "1a", 0, 0, 0], ["P", "4e", 0.25, 0.25, 0.25]], "relaxed_in": "r²SCAN", "starting_structure": "an ordered model of a disordered alloy, made by putting other elements into a structure from the Materials Project or the Crystallography Open Database and relaxing it with the learned potential PET-OMat"}, "ground_state": {"method": "r²SCAN", "program": "dft", "energy_above_hull_meV_per_atom": 3, "magnetic_order": "none"}, "notes_on_the_results": {"notes": ["With a least direct gap of only 1.94 eV in r²SCAN, the Raman strengths are rough, and in our test a gap of 1.2 eV gave ZnO the wrong strongest line. They grow fast as a gap narrows, so any error in the gap shows in them, and a laser of 2.33 eV that is near the real gap, or above it, gives other strengths, by resonance.", "Polar modes are given at their transverse frequencies, with only the Raman area that is scattered within about 15 cm⁻¹ of those. Their longitudinal and oblique waves scatter at other frequencies, up to 457 cm⁻¹, and are left out of the lines, the total and the shares.", "A separate calculation of its harmonic spectrum, by frozen waves, found no imaginary mode at its own wavevectors."]}, "run_times": {"this_property": ["r²SCAN DFPT Γ-point phonons, permittivity and Born charges with their ground state (8 atoms, 5×5×5 k-mesh, 5×5×5 k-mesh for the density and further k-points of its own for the field's response): 19 s on 16 vCPUs (AMD EPYC).", "r²SCAN DFPT Raman tensors and χ⁽²⁾ with their ground state (8 atoms, 5×5×5 k-mesh, 6×6×6 k-mesh for the density and further k-points of its own for the field's response): 37 s on 16 vCPUs (AMD EPYC).", "Together these used 15 vCPU-minutes."]}}